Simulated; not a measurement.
{"formula": "NiPd3Ga4", "space_group": "R3", "property": "optical response and colour of a metal", "method": {"name": "r²SCAN", "program": "dft", "known_error": "In our tests on 21 metals, its reflectance near 633 nm missed the measured one by 4 percentage points in the median, but by 19 to 28 in copper, TiN and AuAl₂, and in an earlier test by 38 in VN."}, "notes": ["The spectrum is that of independent particles, without local fields or spin–orbit coupling. The free electrons' damping isn't calculated, but taken as 0.1 eV. The transitions between bands are smeared by 0.1 eV, and their lifetimes, which would smooth peaks and dips, are left out.", "A reflectance is a flat surface's at normal incidence, and the colour is that of its mirror reflection in daylight. They and ε are means over polarisations. The film is free-standing and has that mean ε, and the sunlight is AM1.5G. The sphere is far smaller than the wavelength, and a value for a range is a mean over photon energy.", "The lowest plasmon is taken as the first energy at which ε₁ rises through zero with an ε₂ under 2, or under 5 if that zero is sharp. The strongest peak of energy loss can lie far higher. Over 8 eV ε₁ often grazes zero, so the plasmon can be many eV wide, and another zero could have counted. Its energy hasn't been tested against measurement."], "values": {"unscreened_plasma_energy_of_free_electrons_eV": 4.18, "least_unscreened_plasma_energy_over_polarisations_eV": 4.11, "polarisation_of_plasmon_and_onset": "none, as they are those of the mean ε", "lowest_plasmon_eV": 17.4, "interband_onset_eV": null, "reflectance_percent": {"450 nm": 53, "550 nm": 59, "633 nm": 59, "650 nm": 58}, "permittivity_at_633_nm": {"ε1": 2.4, "ε2": 31}, "interband_ε2": {"0.5 eV": 45, "0.75 eV": 45, "1 eV": 25, "1.25 eV": 23, "1.5 eV": 24, "2 eV": 31, "3 eV": 14, "5 eV": 8.0}, "colour_CIELAB": {"L*": 81, "a*": -1, "b*": 6, "C*": 6}, "sunlight_absorbed_by_an_opaque_piece_percent": 42, "daylight_through_a_10_nm_film_percent": 19, "width_of_hyperbolic_range_eV": 0.0, "absorption_of_a_small_sphere_in_water_um2_per_um3": {"400 to 700 nm": 14, "700 to 1350 nm": 5.0}, "mean_interband_ε2_from_800_to_2500_nm": 32}, "structure": {"cell": {"a": 6.884, "c": 8.288}, "sites": [["Ni", "3a", 0, 0, 0], ["Pd", "9b", 0.0215, 0.2609, 0.4765], ["Ga", "3a", 0, 0, 0.7076], ["Ga", "9b", 0.1037, 0.7149, 0.9039]], "relaxed_in": "r²SCAN", "starting_structure": "a calculated one from the Open Quantum Materials Database"}, "ground_state": {"method": "r²SCAN", "program": "dft", "energy_above_hull_meV_per_atom": 27, "magnetic_order": "none"}, "notes_on_the_results": {"notes": ["The free electrons' plasma energy is 4.18 eV (4.1 across c and 4.3 along c). The mean ε₁ first rises through zero at 1.10 eV, but with an ε₂ of 25 that is too damped to count as a plasmon. The lowest zero that is sharp, or has little loss, is the plasmon at 17.40 eV.", "Up to 8 eV, the mean ε₂ of the transitions between bands has local peaks of 56 at 0.6 eV and 30 at 1.9 eV. It is already over 1 at 0.3 eV, the lowest energy that is looked at, so no onset is given. A clear window, in which it stays under 1 just above the plasmon, is looked for only where the plasmon lies under 5 eV.", "At 633 nm, by axis, ε is 3.7 + 32i across c and −0.29 + 30i along c.", "The absorption of a small sphere of it in water has no strong, clear peak between 0.5 and 5 eV, but rises to 59 μm² per μm³ by 5 eV. The sphere's plasmon needs ε₁ near −3.5 and a small ε₂.", "From 5.24 eV to 5.37 eV, ε₁ is negative for one polarisation and positive for another, and that is the widest of several such stretches. But to count as hyperbolic it has to be larger in size than ε₂ in both, and no such range is 0.05 eV wide. Within that stretch it comes nearest at 5.32 eV, where ε is −0.42 + 7.6i across c and 0.05 + 7.5i along c."]}, "run_times": {"this_property": ["r²SCAN single point with independent-particle optics (8 atoms, 648 k-points, 120 bands, k·p interpolation between the k-points): 2.4 min on 4 vCPUs (AMD EPYC)."]}}